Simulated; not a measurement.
{"material": "amorphous SiO₂/largely crystalline HfO₂ with an oxide layer of 75% Al and 25% Y", "family": "dipole layers between amorphous silica and largely crystalline hafnia", "design": {"dopant": "Al", "codopant": "Y", "share": 25}, "added_cations_1e14_per_cm2": {"Al": 5.44, "Y": 1.81}, "method": "Learned potentials made this structure. NEP89 quenched the two films, and PET-MAD relaxed them, and then, with every mass set to 25 u, melted the middle of the stack at 5000 K, held it at 3200 K for 4.5 ps, cooled it to 1400 K in 9 ps and then to 100 K, and relaxed it. r²SCAN at 500 eV (PAW, Γ point, dipole correction) then relaxed it for up to 12 steps, towards 0.12 eV/Å. Atoms tagged 0 stayed where the potentials put them, and those tagged 2 moved as one body. The undoped stacks' and crystalline oxides' values were calculated beforehand in the DFT code, with the same PAW files. A threshold shift is the vacuum step of a blank, which is the same stack with a layer of HfO₂, less this stack's.", "check_against_measurements": "This method missed its check: for six elements, differences between mean shifts were 0.32 V off, where 0.25 was allowed and predicting no change gives 0.44. That supports a large change's direction, and not its size. The other quantities are unchecked. Measured with Al alone, in other stacks: +40 mV for each 10¹⁴/cm² (Suarez-Segovia et al., IEEE Electron Device Letters), and +0.12 V for 0.56 nm of its oxide (Zheng et al., IEEE Transactions on Electron Devices, 2022). Measured with Y alone, in other stacks: −0.14 V for 0.1 nm of its oxide, and −0.22 V for 0.7 nm (Zheng et al., IEEE Transactions on Electron Devices, 2022).", "limits": "There is no silicon channel, gate metal or fixed charge, and the layer was put at the interface by hand. The potentials have no explicit long-range electrostatics. PET-MAD's energies favour large dipoles more than r²SCAN's do, so it probably exaggerates differences between layers. The slab's free faces can set its gap. The melt's height is fixed by an assumed volume for each oxide, which the added thickness mostly repeats.", "note": "This is one small glass. Its step scatters from glass to glass by 0.6 to 1.2 V, depending on the layer, so only the mean of many is a prediction. A state's shares are as the DFT code divides it among the atoms, and another division would give other shares.", "zero_of_the_shifts": "The blank only adds HfO₂ to HfO₂, which should shift nothing, yet its vacuum step lies 0.26 ± 0.05 V from that of the stack with no layer, for an unknown cause. So the zero of these shifts is unsure by about that much, and those from the blank were mostly more negative than the measured ones. This layer's mean shift is negative from the blank and positive from the stack with no layer, so the calculation doesn't show which way it moves a threshold.", "threshold_shift_of_all_cells_V": {"mean": -0.074, "standard_error": 0.081, "cells": 128, "mean_from_the_stack_with_no_layer": 0.19}, "r2SCAN": {"vacuum_step_hafnia_less_silica_eV": -1.374, "slab_gap_eV": 4.432, "highest_filled_state_shares": {"O": 0.95, "Si": 0.0, "Hf": 0.05, "Al": 0.0, "Y": 0.0}, "lowest_empty_state_shares": {"O": 0.38, "Si": 0.04, "Hf": 0.53, "Al": 0.01, "Y": 0.05}, "threshold_shift_V": -0.328, "largest_force_left_eV_per_angstrom": 0.104, "dopants": {"Al": {"effective_coordination_number": 4.39, "oxygen_bond_angstrom": 1.808, "share_of_its_oxygens_on_Si": 0.5, "share_of_its_oxygens_on_Hf": 0.59}, "Y": {"effective_coordination_number": 5.67, "oxygen_bond_angstrom": 2.288, "share_of_its_oxygens_on_Si": 0.33, "share_of_its_oxygens_on_Hf": 0.83}}, "Si_O_Si_bridges": 38, "oxygens_on_one_Si": 20, "O_O_bonds": 0}, "structure_from_the_learned_potentials": {"cell_angstrom": [10.5, 10.5, 29.0], "elements": "O O O O O Si Si Si Si O Si Si O O O O O O O O Si Si O O Si Si O O O O Si O O Si Si O O Si O O Si Si Si Si O Si O O O O O O Si Si O O O Si O O O O O Si O O O O O Si O O Hf O Hf Hf Hf Hf O O O O O O O O O O O Hf O O O O O O O O O O O O O O Hf Hf Hf O O O O O Hf Hf Hf O O O O O Hf Hf Hf Hf Hf Hf O Hf O Hf Hf O O O O O Hf Hf O O Hf O O O Al Al O O O Al O Al O O O O O Al O Y O Al O Y", "tags": "01101001111001001110010101100011110000111111101110000111000000000011100122111121112121122122212112121221121221212121121212212222112211112122211211111111111111111111", "positions_angstrom": [[1.5, 6.109, 8.829], [8.565, 1.391, 12.24], [0.139, 10.068, 11.916], [9.453, 1.032, 5.502], [3.035, 4.097, 14.775], [4.208, 8.184, 6.507], [9.647, 2.476, 6.297], [2.117, 2.746, 14.377], [10.032, 8.555, 11.705], [4.63, 10.423, 11.558], [8.127, 4.706, 9.699], [3.072, 6.487, 8.695], [7.533, 4.379, 8.198], [1.266, 1.684, 17.691], [8.498, 3.562, 5.883], [2.8, 2.696, 7.821], [2.372, 1.485, 10.182], [9.122, 9.993, 19.346], [2.957, 8.552, 12.28], [9.347, 2.106, 7.86], [7.524, 4.675, 6.612], [0.262, 2.923, 18.187], [7.769, 8.031, 7.94], [4.533, 4.844, 12.238], [6.704, 9.218, 7.97], [0.026, 6.648, 9.152], [8.441, 8.733, 11.672], [3.265, 4.152, 5.737], [8.193, 6.123, 6.227], [9.105, 8.671, 5.7], [1.992, 2.588, 11.3], [6.575, 3.14, 12.539], [9.386, 0.613, 9.956], [7.433, 2.272, 11.446], [9.963, 10.041, 6.013], [0.976, 9.902, 5.494], [5.645, 8.907, 6.785], [2.952, 1.328, 8.686], [6.494, 1.298, 10.563], [2.778, 2.532, 12.794], [3.199, 5.334, 11.408], [4.283, 9.321, 12.705], [9.924, 0.955, 11.439], [5.72, 5.651, 16.038], [9.608, 5.369, 9.506], [2.338, 2.895, 6.264], [5.654, 8.418, 12.914], [3.605, 6.397, 10.24], [7.336, 5.619, 10.755], [3.351, 7.867, 7.86], [0.69, 3.065, 6.132], [9.98, 10.101, 7.635], [4.397, 5.188, 6.375], [5.395, 0.182, 10.135], [5.983, 9.316, 9.46], [2.13, 5.897, 12.453], [5.934, 4.643, 6.172], [2.359, 10.478, 6.109], [3.961, 5.355, 7.943], [3.424, 9.337, 5.687], [2.252, 0.192, 7.741], [2.692, 1.472, 5.514], [4.458, 0.77, 8.949], [8.807, 7.499, 6.834], [10.143, 7.243, 7.697], [4.354, 6.725, 5.76], [0.031, 7.748, 10.376], [0.586, 3.027, 14.472], [8.244, 3.253, 10.451], [9.003, 0.622, 8.417], [7.481, 0.161, 7.987], [3.842, 3.376, 19.205], [3.882, 4.97, 23.077], [5.032, 3.218, 23.502], [8.042, 8.2, 19.436], [4.843, 3.423, 13.642], [5.77, 4.964, 19.266], [7.414, 1.156, 15.656], [10.282, 3.228, 23.506], [1.42, 10.419, 19.631], [7.636, 10.006, 14.32], [4.036, 0.981, 17.347], [2.59, 3.226, 23.453], [9.511, 1.978, 18.63], [5.353, 4.97, 21.688], [6.69, 3.159, 19.824], [1.413, 6.68, 19.779], [5.352, 8.471, 21.686], [10.279, 10.227, 23.501], [7.749, 1.443, 19.402], [7.837, 10.226, 23.452], [7.879, 8.475, 21.494], [5.353, 1.473, 21.683], [4.019, 10.336, 19.565], [2.588, 10.223, 23.449], [7.024, 8.645, 17.793], [1.105, 3.434, 19.517], [2.632, 1.478, 21.494], [2.007, 5.612, 17.415], [2.63, 8.477, 21.489], [6.3, 4.983, 17.361], [5.029, 10.222, 23.499], [5.027, 6.72, 23.501], [10.292, 4.034, 17.112], [0.245, 6.728, 17.444], [1.218, 10.228, 21.976], [0.003, 10.42, 18.04], [7.881, 4.974, 21.497], [10.278, 6.724, 23.502], [3.984, 9.836, 14.27], [7.836, 6.728, 23.452], [8.496, 2.674, 15.463], [6.471, 3.222, 21.976], [2.971, 1.474, 19.071], [1.221, 3.228, 21.978], [5.681, 9.928, 16.02], [4.167, 6.052, 16.129], [7.882, 1.477, 21.495], [2.67, 7.369, 14.791], [7.839, 3.226, 23.453], [5.435, 10.101, 18.117], [3.88, 8.471, 23.075], [9.13, 8.475, 23.08], [2.559, 5.036, 19.3], [6.467, 6.722, 21.977], [9.134, 4.974, 23.081], [2.586, 6.727, 23.445], [3.885, 1.472, 23.077], [4.17, 6.141, 19.27], [7.824, 8.64, 15.899], [6.469, 10.223, 21.976], [0.102, 8.477, 21.69], [6.802, 1.202, 17.633], [9.401, 7.452, 16.039], [0.922, 8.618, 17.649], [4.016, 8.606, 17.475], [9.134, 1.477, 23.081], [4.394, 8.182, 15.626], [0.104, 1.481, 21.69], [2.631, 4.972, 21.492], [1.216, 6.726, 21.973], [6.689, 6.661, 19.878], [9.31, 6.909, 18.755], [0.102, 4.976, 21.688], [9.794, 3.869, 15.285], [7.377, 8.83, 13.024], [6.638, 10.251, 19.854], [9.012, 5.052, 14.139], [8.052, 7.431, 13.909], [4.261, 0.749, 15.527], [2.461, 4.017, 10.73], [2.444, 5.672, 15.609], [5.522, 1.858, 14.854], [0.637, 5.881, 15.334], [0.146, 7.711, 13.068], [5.935, 4.769, 14.675], [8.945, 10.297, 16.545], [9.731, 6.669, 14.411], [0.446, 2.214, 11.591], [7.22, 5.503, 12.856], [2.737, 1.514, 15.132], [1.971, 7.449, 13.159], [6.232, 7.191, 15.728], [2.666, 8.494, 19.254]]}, "structure_after_r2SCAN": {"cell_angstrom": [10.5, 10.5, 29.0], "elements": "O O O O O Si Si Si Si O Si Si O O O O O O O O Si Si O O Si Si O O O O Si O O Si Si O O Si O O Si Si Si Si O Si O O O O O O Si Si O O O Si O O O O O Si O O O O O Si O O Hf O Hf Hf Hf Hf O O O O O O O O O O O Hf O O O O O O O O O O O O O O Hf Hf Hf O O O O O Hf Hf Hf O O O O O Hf Hf Hf Hf Hf Hf O Hf O Hf Hf O O O O O Hf Hf O O Hf O O O Al Al O O O Al O Al O O O O O Al O Y O Al O Y", "tags": "01101001111001001110010101100011110000111111101110000111000000000011100122111121112121122122212112121221121221212121121212212222112211112122211211111111111111111111", "positions_angstrom": [[1.5, 6.109, 8.829], [8.482, 1.388, 12.244], [-0.019, 10.012, 11.949], [9.453, 1.032, 5.502], [2.764, 3.887, 14.656], [4.208, 8.184, 6.507], [9.647, 2.476, 6.297], [1.852, 2.566, 14.22], [9.858, 8.518, 11.618], [4.483, 10.3, 11.462], [8.1, 4.688, 9.697], [3.072, 6.487, 8.695], [7.533, 4.379, 8.198], [0.883, 1.405, 17.398], [8.498, 3.562, 5.883], [2.8, 2.696, 7.821], [2.287, 1.389, 10.138], [8.725, 9.726, 19.054], [2.702, 8.388, 12.031], [9.347, 2.106, 7.86], [7.524, 4.675, 6.612], [-0.116, 2.644, 17.904], [7.769, 8.031, 7.94], [4.391, 4.775, 12.19], [6.704, 9.218, 7.97], [0.01, 6.624, 9.14], [8.278, 8.711, 11.481], [3.265, 4.152, 5.737], [8.193, 6.123, 6.227], [9.105, 8.671, 5.7], [1.873, 2.534, 11.179], [6.357, 3.027, 12.416], [9.32, 0.571, 9.96], [7.343, 2.214, 11.41], [9.963, 10.041, 6.013], [0.976, 9.902, 5.494], [5.645, 8.907, 6.785], [2.952, 1.328, 8.686], [6.472, 1.152, 10.571], [2.629, 2.437, 12.66], [3.087, 5.246, 11.315], [4.043, 9.113, 12.486], [9.822, 0.915, 11.446], [5.414, 5.429, 15.847], [9.59, 5.348, 9.524], [2.338, 2.895, 6.264], [5.4, 8.177, 12.657], [3.593, 6.35, 10.231], [7.24, 5.605, 10.684], [3.351, 7.867, 7.86], [0.69, 3.065, 6.132], [9.98, 10.101, 7.635], [4.397, 5.188, 6.375], [5.344, 0.1, 10.111], [5.944, 9.251, 9.434], [1.919, 5.747, 12.279], [5.934, 4.643, 6.172], [2.359, 10.478, 6.109], [3.961, 5.355, 7.943], [3.424, 9.337, 5.687], [2.252, 0.192, 7.741], [2.692, 1.472, 5.514], [4.458, 0.77, 8.949], [8.807, 7.499, 6.834], [10.143, 7.243, 7.697], [4.354, 6.725, 5.76], [-0.024, 7.764, 10.316], [0.315, 2.838, 14.255], [8.146, 3.22, 10.434], [9.003, 0.622, 8.417], [7.481, 0.161, 7.987], [3.444, 3.09, 18.94], [3.443, 4.681, 22.781], [4.593, 2.93, 23.206], [7.648, 7.919, 19.149], [4.605, 3.194, 13.49], [5.389, 4.687, 19.031], [7.116, 0.931, 15.412], [9.843, 2.94, 23.21], [1.026, 10.138, 19.361], [7.29, 9.821, 14.061], [3.68, 0.723, 17.084], [2.151, 2.938, 23.157], [9.128, 1.715, 18.347], [4.914, 4.681, 21.392], [6.28, 2.861, 19.542], [0.992, 6.388, 19.471], [4.913, 8.183, 21.39], [9.84, 9.939, 23.205], [7.376, 1.164, 19.123], [7.398, 9.937, 23.156], [7.44, 8.187, 21.198], [4.914, 1.184, 21.387], [3.626, 10.066, 19.298], [2.148, 9.935, 23.153], [6.667, 8.388, 17.5], [0.715, 3.135, 19.246], [2.192, 1.19, 21.198], [1.679, 5.372, 17.157], [2.191, 8.188, 21.193], [6.0, 4.778, 17.168], [4.59, 9.934, 23.203], [4.588, 6.432, 23.205], [9.951, 3.794, 16.855], [-0.117, 6.452, 17.212], [0.779, 9.94, 21.68], [-0.368, 10.14, 17.774], [7.442, 4.686, 21.2], [9.839, 6.436, 23.206], [3.691, 9.604, 14.032], [7.397, 6.44, 23.156], [8.203, 2.435, 15.21], [6.032, 2.934, 21.68], [2.577, 1.191, 18.805], [0.782, 2.94, 21.682], [5.35, 9.675, 15.764], [3.866, 5.847, 15.922], [7.443, 1.189, 21.199], [2.374, 7.181, 14.582], [7.4, 2.937, 23.157], [5.068, 9.843, 17.855], [3.441, 8.183, 22.778], [8.691, 8.186, 22.784], [2.176, 4.746, 19.024], [6.028, 6.433, 21.681], [8.694, 4.686, 22.784], [2.147, 6.438, 23.149], [3.446, 1.183, 22.781], [3.773, 5.857, 19.025], [7.504, 8.414, 15.624], [6.03, 9.935, 21.68], [-0.337, 8.188, 21.394], [6.442, 0.941, 17.361], [9.063, 7.216, 15.809], [0.56, 8.347, 17.392], [3.689, 8.337, 17.238], [8.695, 1.189, 22.785], [4.098, 7.945, 15.393], [-0.336, 1.192, 21.394], [2.192, 4.683, 21.196], [0.777, 6.437, 21.677], [6.279, 6.403, 19.595], [8.908, 6.63, 18.485], [-0.337, 4.688, 21.392], [9.472, 3.653, 15.022], [7.118, 8.66, 12.749], [6.243, 9.976, 19.571], [8.681, 4.872, 13.938], [7.801, 7.281, 13.646], [3.949, 0.498, 15.276], [2.409, 3.926, 10.583], [2.138, 5.477, 15.386], [5.221, 1.605, 14.625], [0.34, 5.68, 15.095], [-0.1, 7.577, 12.931], [5.661, 4.482, 14.559], [8.614, 10.052, 16.277], [9.448, 6.471, 14.185], [0.331, 2.188, 11.485], [6.826, 5.417, 12.723], [2.428, 1.265, 14.88], [1.711, 7.31, 12.951], [5.943, 6.933, 15.426], [2.291, 8.202, 18.968]]}, "run_times": ["melt and quench of 2 cells with the learned potential PET-MAD, 64 runs (164 atoms): 2,008 to 5,995 s each on 4 vCPUs (AMD EPYC, Intel Xeon).", "r²SCAN relaxation, 128 runs (164 atoms): 88 to 833 s each on 16 vCPUs (AMD EPYC, Intel Xeon).", "HSE06 single point, 4 runs (164 atoms): 411 to 614 s each on 16 vCPUs (AMD EPYC)."]}